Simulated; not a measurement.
{"formula": "Ta2Co2Zn", "space_group": "P4/mbm", "property": "altermagnetism and spin splitting", "method": {"name": "r²SCAN", "program": "The DFT code and BoltzTraP2 26.3.1", "known_error": "Its classing of a given order agreed with a second analysis for all 137 antiferromagnets in our tests, and r²SCAN overstated the largest splitting by 40% in the one metal that we set against photoemission (Yang et al., arXiv:2405.12575)."}, "notes": ["The remaining notes are on the crystal's structure and ground state.", "r²SCAN puts the magnetic metals Cr, Fe and Co too low in energy beside many of their compounds, so one that has been made can seem unstable, most of all where that element is among its competing phases.", "r²SCAN can give a metal moments that are too large, or that the real one lacks, and can choose the wrong order."], "values": {"is_altermagnet": true, "largest_spin_moment_within_a_sphere_μB": 0.74, "wave_type": "d", "mean_splitting_in_the_top_1_eV_of_filled_states_eV": 0.059, "mean_splitting_in_the_bottom_1_eV_of_empty_states_eV": 0.086, "largest_splitting_in_those_filled_states_eV": 0.423, "largest_spin_polarisation_of_a_current_percent": null, "is_clearly_below_other_sorts_of_order": null, "best_other_order_less_best_altermagnet_meV_per_magnetic_atom": 5.2}, "structure": {"cell": {"a": 6.897, "c": 2.988}, "sites": [["Ta", "4g", 0.1695, 0.6695, 0], ["Co", "4h", 0.371, 0.871, 0.5], ["Zn", "2b", 0, 0, 0.5]], "relaxed_in": "r²SCAN", "starting_structure": "a calculated one from the Alexandria database"}, "ground_state": {"method": "r²SCAN", "program": "dft", "energy_above_hull_meV_per_atom": 107, "magnetic_order": "antiferromagnetic"}, "notes_on_the_results": {"notes": ["In the calculated order, spins are parallel out to 2.99 Å, and opposed in all of the Co–Co pairs at 3.83 Å and in none at 3.91 Å. The real crystal's pattern can be another.", "It is an altermagnet, of d-wave type. No translation or inversion takes one spin's atoms to the other's, but a fourfold rotation does. So the two spins' bands are split, with a sign that changes across two surfaces through Γ. Of the orders that were searched, the best that isn't an altermagnet lies 5.4 meV per Co higher. That compares the best order of each sort on the structure and k-points of the search's rougher runs, and so leaves out what each gains by relaxing. An order that alternates from cell to cell is no altermagnet. For each of the 5 distinct ways to double the cell, the one that is most like this order was also run, with no atom moved from this order's own relaxed structure. The lowest of those, which alternates across the (100) planes, lies 5.2 meV per Co higher. Of the others, 2 couldn't be compared, since they turned into an altermagnet as the electrons converged. One more start in a doubled cell had only some of the spins alternate. Its cell and atoms were relaxed, after which its last run ends as an altermagnet, and isn't counted. The energy that is given for the best other order counts the lowest of the doubled cells too.", "The splittings leave out spin–orbit coupling, and are between each band and the same band of the other spin at its k-point. A mean splitting is over a mesh of 1,009 k-points that is skewed to keep off the planes where symmetry allows no splitting. The largest splitting found in the top 1 eV of the filled states is 0.42 eV, between −0.02 and +0.40 eV from the Fermi level, at a point near k = (0.31, 0.31, 0.32). Bands are paired in order of energy, which understates a splitting where they cross. By BoltzTraP2, at 300 K and with one relaxation time for both spins, a current is polarised by 4% at most, which is less than the k-mesh resolves. Here k is in the reciprocal axes of the conventional cell."]}, "run_times": {"this_property": ["r²SCAN single point with band energies (10 atoms, 600 k-points, bands at 504 k-points, spin-polarised): 50 s on 16 vCPUs (Intel Xeon).", "BoltzTraP2, band interpolation and Boltzmann transport for one spin (10 atoms, 7 bands, 246 irreducible k-points): 3 s on 16 vCPUs (AMD EPYC).", "r²SCAN single point (10 atoms, 320 k-points, spin-polarised): 70 s on 4 vCPUs (Intel Xeon).", "r²SCAN single point, 6 runs (20 atoms, 160 k-points, spin-polarised): 16 to 82 s each on 16 vCPUs, summing to 4.1 min.", "r²SCAN relaxation, with its SCF unconverged (20 atoms, 128 k-points, spin-polarised): 9.3 min on 16 vCPUs (Intel Xeon).", "r²SCAN relaxation (20 atoms, 128 k-points, spin-polarised, 2 steps): 34 min on 16 vCPUs (Intel Xeon).", "r²SCAN single point (20 atoms, 160 k-points, spin-polarised): 2.4 min on 4 vCPUs (Intel Xeon).", "Together these used 13 vCPU-hours."]}}